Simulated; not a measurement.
{"defect": "one of the stack's own Si–Si bonds", "passivant": "H and NH₂", "place": "1.9 Å into the Si from interface 1, Si(001) under SiO₂", "stack": "SiO₂ on Si(001) (model 2)", "series": ["the passivants of one bond (at Si5–Si120, one of the stack's own Si–Si bonds) in a stack of SiO₂ on Si(001) (model 2), by the passivant"], "model": "The clean cell has 257 atoms and is 12.2 × 12.2 Å in the plane. It repeats 18 Å of Si and 12 Å of amorphous SiO₂, with no vacuum. In the plane the Si has r²SCAN's lattice constant (a = 5.444 Å). The film is one small, fully bonded network of about 2.2 g/cm³, which stands in for the glass. The channel's atoms with one, two and three bonds to O number 5, 4 and 3 at interface 1, and 3, 4 and 5 at interface 2. The cell is one of 48 networks that were annealed by switching bonds under a model of springs, with six H atoms on chosen sorts of site. The learned potential PET-MAD relaxed the lowest, and r²SCAN chose among eight for a low energy, a clean gap, a small field in the channel and a usual density. The cell was aged until 47 anneals and pushes with PET-MAD proposed nothing that r²SCAN put 0.01 eV lower. r²SCAN then relaxed its atoms and its period. A real interface has many local structures, and this is only one.", "method": "Plane-wave PAW DFT in our DFT code, with waves that fade out about a cutoff of 510 eV and end at 561, the one k-point (¼, ¼, ¼) and 0.01 eV of Gaussian smearing. The meta-GGA r²SCAN and the screened hybrid HSE06 each relaxed all the atoms, at a fixed lattice. The learned potential PET-MAD, which knows no charge, relaxed 44 starts of the bare defect and 74 with the passivant, and proposed their forms. Rough neutral single points, and then the relaxed states' orbitals, suggested which charges could be stable with the Fermi level between about -1.6 and 2.7 eV on HSE06's scale below. No charge past ±4 was tried, nor past ±2 in a cell that differs from the clean one only by an O atom or an added H. r²SCAN relaxed the likeliest forms, and any that were built by rule, with the charge +2, +1 or 0 when bare and 0 with the passivant. In each charge that the bare defect or the passivated one held, it also relaxed any new form among the lowest two that another learned potential found from those forms and 32 or more distortions. For the bare and the passivated defect that search had two rounds, whose starts and forms are counted together, repeats included. The second had more and other distortions, and handed up to twice as many forms to r²SCAN. HSE06 relaxed the lowest of them, and further starts. Each charge's lowest state was then solved again with a free spin and a search for lower electronic states. A charge counts only if it stays at the defect, and its periodic images are removed by this study's own solution of Komsa and Pasquarello's model for layered dielectrics. The single points are only of the charges that HSE06 holds. So small a cell can't show a shallow level. A layer's band edges are calculated apart, in the same functional on a k-mesh, and lined up by the potential at its inner atoms. They are the bulk material's, and lack a thin layer's confinement, though a monolayer's are those of the lone sheet. A crystal's have r²SCAN's shift from spin–orbit coupling, which nothing else has, and a glass's lie in the tails of its bands. No energy has vibrations or temperature.", "known_errors": "Against 10 measured activation energies of H₂'s reaction with dangling bonds and of the H's loss, with zero-point terms, HSE06 was 0.35 eV off on average (16% of their size). That missed our marks, but beat predicting no change between like cases. The others' mean misses were: HISS 0.36 eV (17%), r²SCAN 0.39 eV (18%). At the Si and Ge of a channel, its barriers counted from H₂ in the gas were on average 0.33 eV too low (21%), and its energies to free an H atom 0.48 eV too high (18%). Some of the measured barriers count from H₂ dissolved in the oxide, which could move that first error by 0.1 eV (6%) either way. Those are all in Si, SiGe, SiC or SiO₂, and no other material's, passivant's or step's energy was checked. r²SCAN's anharmonic X–H stretches were on average 2.6% from 12 measured ones, some of them on free surfaces. That failed our check, as it did no better between like cases than predicting no change. Against 10 measured levels of dangling bonds at Si and SiC under SiO₂, HSE06 was 0.58 eV off on average (28% of the gap). That failed our check, as it did no better between like cases than predicting no change. On Si its +1/0 levels were on average 0.31 eV too low (28%), and its 0/−1 levels 0.13 eV too high (12%). On SiC those of a C adatom over a second-layer C, which may not be the measured centre, were 2.01 eV too high (62%). Against 46 measured levels of main-group defects in bulk crystals, placed in the middle of such stacks' channels, HSE06 gave a value for 43, and was 0.13 eV off on average (7% of the gap). That missed our marks, but beat predicting no change between like cases. Against 24 measured levels of transition metals placed likewise, HSE06 was 0.18 eV off on average (13% of the gap). That passed our check. Against 9 measured levels in insulators, which are less surely assigned, HSE06 gave a value for 7, and was 0.54 eV off on average (8% of the insulator's calculated gap), mostly too low. That missed our marks, but beat predicting no change between like cases. Against 36 measured valence offsets at insulators, HSE06 was 0.73 eV off on average (36% of their size), mostly too low. That missed our marks, but beat predicting no change between like cases. HSE06's isotropic hyperfine couplings were a median of 22% from 9 measured ones. That missed our marks, but beat predicting no change between like cases. This stack's HSE06 barrier for holes from Si into amorphous SiO₂, as a mean over its interfaces, is 0.73 eV (16%) under the median of 4 laboratories' measurements. This stack's HSE06 barrier for electrons from the valence edge of Si into amorphous SiO₂, as a mean over its interfaces, is 0.51 eV (12%) under the median of 2 laboratories' measurements. A 4×4 k-mesh moved r²SCAN's formation energies of seven defects by up to 0.03 eV (about 1%) in a stack on Si that is 12 Å wide, and a Si vacancy's by 0.18 eV (about 5%) in one of 11 Å. The search for forms had one round unless the method says two, and it can miss a lower one, above all in a glass. After one round, a harder search put some charge over 0.1 eV lower in r²SCAN in 18 of 70 random defects, by 0.55 eV on average (19% of those formation energies) and up to 1.3. After two, a third round did so in 8 of 50 others, by 0.47 eV on average (23% of those formation energies) and up to 1.0. A state with fewer than two unpaired electrons had our DFT code's light search for lower electronic states, and its standard one lowered none of 180 such states. In 139 defects, VASP's r²SCAN levels on the same structures differed by 0.02 eV on average (0.8% of the first layer's HSE06 gap). In 73 cases drawn at random, a wider search from another seed found a passivated form over 0.1 eV lower in r²SCAN for 21, by up to 3.44 eV (74% of its binding energy). In 69 cases, VASP's r²SCAN binding energy on the same structures differed by 0.03 eV on average (0.5%).", "notes": ["In each charge the search preferred forms in which each group stays whole. One with other bonds can be lower.", "Bare: At a level outside the gap of Si, one of the two charges would in time give its carrier to those bands. It stays at the defect here, since this thin cell's gap is wider or its own atoms hold it.", "With the passivant: No other charge was run, as no form had an orbital at the defect that could take one in that range. This cell can't show a shallow level.", "With the passivant: In charge 0 it lies 0.4 Å into the Si from interface 1, Si(001) under SiO₂."], "conventions": "Edges, levels and orbitals count from each functional's own valence edge of Si, where that layer comes nearest to the bare defect. A built-in field makes that edge vary with depth, which moves any energy that changes the charge. A binding energy is what it takes to remove the passivant, and a reaction energy is negative where passivation gives energy off. An energy at an edge or at mid-gap has the Fermi level there in Si, and each defect in its lowest held charge. Atoms keep their numbers in the clean stack, added ones follow those, and z runs across the layers. Each near atom is at its periodic image nearest the defect, so a bond may cross the cell's edge. An IAO charge is an atom's charge in our DFT code's intrinsic atomic orbitals.", "band_edges_eV": {"HSE06": {"Si": {"valence": 0.0, "conduction": 1.13}, "amorphous SiO₂": {"valence": -3.76, "conduction": 3.71}}, "HISS": {"Si": {"valence": 0.0, "conduction": 1.41}, "amorphous SiO₂": {"valence": -4.24, "conduction": 4.3}}, "TASK": {"Si": {"valence": 0.0, "conduction": 1.0}, "amorphous SiO₂": {"valence": -3.48, "conduction": 5.02}}, "r²SCAN": {"Si": {"valence": 0.0, "conduction": 0.76}, "amorphous SiO₂": {"valence": -3.16, "conduction": 3.2}}, "G₀W₀ from HSE06, in the bulk crystal, on HSE06's scale, with no like correction to the defect's levels": {"known_error": "G₀W₀'s edges aren't shown to be better than the hybrids'. It has no vertex terms or vibrations, its gap of Si is 1.41 eV, or 26% over the 1.12 measured at room temperature, and a start from r²SCAN made seven crystals' gaps 6 to 15% narrower.", "Si": {"valence": -0.55, "conduction": 0.86}}}, "binding_energy_eV": {"against a free H atom and a free NH₂ radical": {"with both in charge 0": {"HSE06": 4.57, "HISS": 4.73, "r²SCAN": 4.79}, "at the valence edge": {"HSE06": 4.57, "HISS": 4.73, "r²SCAN": 4.79}, "at mid-gap": {"HSE06": 4.57, "HISS": 4.73, "r²SCAN": 4.79}, "at the conduction edge": {"HSE06": 4.57, "HISS": 4.73, "r²SCAN": 4.79}}}, "reaction_energy_at_mid-gap_eV": {"exchanging atoms with H₂ molecules and N₂ molecules": {"HSE06": -0.82, "HISS": -1.12, "r²SCAN": -0.98}, "from NH₃": {"HSE06": 0.29, "HISS": 0.11, "r²SCAN": 0.01}}, "effect on the gap of Si": {"bare, it is neutral across the gap; with the passivant, it is neutral across the gap": ["HSE06", "HISS", "r²SCAN"]}, "lowest_held_charges_as_the_Fermi_level_rises_through_that_gap": {"bare": {"HSE06": ["0"], "HISS": ["0"], "TASK": ["0"], "r²SCAN": ["0"]}, "passivated": {"HSE06": ["0"], "HISS": ["0"], "r²SCAN": ["0"]}}, "charge_transition_levels_eV": {"bare": {"+2/+1, which are never the lowest together in HSE06": {"HSE06": -0.16, "HISS": -0.09, "TASK": -0.33, "r²SCAN": -0.25}, "+2/0": {"HSE06": -0.75, "HISS": -0.71, "TASK": -1.04, "r²SCAN": -0.91}, "+1/0, which are never the lowest together in HSE06": {"HSE06": -1.34, "HISS": -1.33, "TASK": -1.75, "r²SCAN": -1.56}}, "passivated": "No deep level was found."}, "agreement_of_the_functionals": {"spread_of_the_binding_energy_at_mid-gap": "0.22 eV, or 5% of HSE06's binding energy", "all_give_the_reaction_with_the_elements_one_sign": true, "all_give_one_effect_on_the_gap": true}, "bare_at_mid-gap_in_HSE06": [{"charge": "0", "net_spin_moment_mu_B": 0, "atoms": [{"atom": "Si5", "bonds_angstrom": {"O226": 1.615, "O238": 1.634, "Si111": 2.421, "Si120": 2.438}, "bond_angles_degrees": [102.6, 102.8, 105.8, 113.6, 114.5, 116.0], "iao_charge": 1.03, "iao_charge_in_the_clean_stack": 1.03}, {"atom": "Si120", "bonds_angstrom": {"O256": 1.694, "Si109": 2.358, "Si107": 2.374, "Si5": 2.438}, "bond_angles_degrees": [92.4, 106.6, 107.1, 109.7, 112.1, 128.1], "iao_charge": 0.48, "iao_charge_in_the_clean_stack": 0.48}], "distances_across_the_defect_angstrom": {"Si5–Si120": 2.44}, "largest_move_of_a_host_atom_angstrom": {"within 5 Å": 0.01, "beyond": 0.0}, "included_correction_for_periodic_images_eV": 0.0}], "passivated_in_HSE06": [{"charge": "0", "net_spin_moment_mu_B": 0, "atoms": [{"atom": "H258", "bonds_angstrom": {"Si120": 1.462}, "iao_charge": -0.11}, {"atom": "N259", "bonds_angstrom": {"H260": 1.001, "H261": 1.013, "Si5": 1.724}, "bond_angles_degrees": [108.7, 113.4, 122.5], "iao_charge": -0.92}, {"atom": "H260", "bonds_angstrom": {"N259": 1.001}, "iao_charge": 0.28}, {"atom": "H261", "bonds_angstrom": {"N259": 1.013}, "iao_charge": 0.31}, {"atom": "Si5", "bonds_angstrom": {"O226": 1.604, "O238": 1.625, "N259": 1.724, "Si111": 2.388}, "bond_angles_degrees": [97.8, 105.1, 110.2, 110.5, 111.8, 119.1], "iao_charge": 1.37, "iao_charge_in_the_clean_stack": 1.03}, {"atom": "Si120", "bonds_angstrom": {"H258": 1.462, "O256": 1.661, "Si107": 2.373, "Si109": 2.38}, "bond_angles_degrees": [103.2, 107.6, 110.1, 111.4, 112.1, 112.2], "iao_charge": 0.68, "iao_charge_in_the_clean_stack": 0.48}], "distances_across_the_defect_angstrom": {"Si5–Si120": 3.88}, "new_bonds_angstrom": {"Si5–N259": 1.72, "Si120–H258": 1.46, "N259–H260": 1.0, "N259–H261": 1.01}, "broken_bonds_angstrom": {"Si5–Si120": 3.88}, "largest_move_of_a_host_atom_angstrom": {"within 5 Å": 1.26, "beyond": 0.24}, "included_correction_for_periodic_images_eV": 0.0, "near_atoms_angstrom": {"Si5": [0.34, 0.35, -0.22], "O238": [-0.36, -0.97, -0.88], "O226": [-0.8, 1.01, 0.69], "N259": [1.5, -0.47, 0.76], "H261": [1.1, -0.89, 1.58], "H258": [-2.31, 0.65, -0.93], "H260": [2.38, -0.06, 1.0], "Si128": [0.59, -2.3, -1.21], "Si111": [1.37, 1.67, -1.92], "Si153": [-1.78, 1.94, 1.54], "O202": [1.59, 1.44, 2.96], "Si120": [-3.01, 0.41, -2.19], "O207": [-0.27, -0.19, 3.76], "O254": [3.21, 1.96, 0.88], "O215": [-3.28, 1.36, 1.55], "Si127": [3.44, 1.63, -0.74], "Si131": [1.51, -3.67, 0.42], "O191": [0.61, -3.61, 1.76], "Si109": [-1.94, -1.25, -3.51], "Si1": [3.11, 1.78, 2.5], "Si168": [4.21, -0.65, -1.06], "O221": [3.0, -3.15, 0.87], "O256": [-4.53, -0.06, -1.69], "Si122": [4.33, -2.28, 0.59], "O243": [4.18, 0.64, 2.96], "Si107": [-3.08, 2.47, -3.37], "Si115": [-5.98, -0.53, -2.35]}}], "hydrogen's_vibrations_in_r²SCAN": {"charge": "0", "stretches_with_only_that_bond's_atoms_moving_per_cm": [{"bond": "Si120–H258", "length_angstrom": 1.463, "with_H": {"harmonic": 2361, "anharmonic_fundamental": 2310}, "with_D": {"harmonic": 1699, "anharmonic_fundamental": 1672}}, {"bond": "N259–H261", "length_angstrom": 1.015, "with_H": {"harmonic": 3511, "anharmonic_fundamental": 3367}, "with_D": {"harmonic": 2565, "anharmonic_fundamental": 2488}}]}, "higher_forms_with_the_passivant": {"charge 0": {"r²SCAN": [{"eV_higher": 0.04, "net_spin_moment_mu_B": 0, "new_bonds_angstrom": {"Si5–N259": 1.73, "Si120–H258": 1.46, "N259–H260": 1.01, "N259–H261": 1.01}, "broken_bonds_angstrom": {"Si5–Si120": 3.9}}, {"eV_higher": 0.27, "net_spin_moment_mu_B": 0, "new_bonds_angstrom": {"Si5–H258": 1.5, "Si120–N259": 1.71, "N259–H260": 1.01, "N259–H261": 1.01}, "broken_bonds_angstrom": {"Si5–Si120": 4.01}}, {"eV_higher": 0.76, "net_spin_moment_mu_B": 0, "new_bonds_angstrom": {"Si5–N259": 1.77, "Si120–H258": 1.49, "Si120–N259": 2.02, "N259–H260": 1.02, "N259–H261": 1.02}, "broken_bonds_angstrom": {"Si5–Si120": 3.32}}]}}, "run_times": ["r²SCAN relaxation in our DFT code, 26 runs (257 to 261 atoms): 52 to 332 s each on 16 vCPUs (AMD EPYC).", "search of the defect's forms with the learned potential PET-MAD, 4 runs (257 to 261 atoms): 235 to 926 s each on 16 vCPUs (AMD EPYC, Intel Xeon).", "r²SCAN single point with a search for lower states in our DFT code, 5 runs (257 to 261 atoms): 104 to 185 s each on 16 vCPUs (AMD EPYC).", "r²SCAN rough single points on the proposed forms in our DFT code, 10 runs (257 to 261 atoms): 37 to 118 s each on 16 vCPUs (AMD EPYC).", "relaxations with a learned potential, and not DFT, 8 runs (257 to 261 atoms): 7 to 14 s each on one shared H100.", "HSE06 relaxation in our DFT code, 2 runs (257 atoms): 20 to 22 s each on one H200.", "HSE06 single point with a search for lower states in our DFT code, 2 runs (257 atoms): 31 to 37 s each on one H200.", "HSE06 relaxation in our DFT code, 3 runs (257 to 261 atoms): 241 to 652 s each on 16 vCPUs (AMD EPYC).", "HSE06 single point with a search for lower states in our DFT code, 3 runs (257 to 261 atoms): 447 to 534 s each on 32 vCPUs (AMD EPYC).", "HISS single point with a search for lower states in our DFT code, 4 runs (257 to 261 atoms): 46 to 57 s each on one H200.", "HISS single point with a search for lower states in our DFT code (257 atoms): 55 s on one H100.", "TASK single point with a search for lower states in our DFT code, 4 runs (257 atoms): 110 to 154 s each on 16 vCPUs (AMD EPYC).", "r²SCAN displacements of hydrogen in our DFT code (261 atoms): 358 s on 16 vCPUs (AMD EPYC)."]}